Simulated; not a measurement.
{"formula": "KGa(CO3)2", "space_group": "R-3", "property": "relaxed structure and formation energy", "method": {"name": "r²SCAN", "program": "dft", "known_error": "On oxides and halides in our tests, it missed measured formation enthalpies by 0.07 eV per atom and volumes by 1% on average. Its competing phases and elements may have used any of our builds. Put on one zero, their energies agreed within 0.13 meV per atom in nine of ten, but about one magnetic run in fifty ended in another state."}, "notes": ["A learned potential took the relaxation's first steps, and DFT finished it. No distortion of lower symmetry was looked for, except any that an order of spins or orbitals brings, so the crystal may be unstable against one.", "The hull is built from a list of measured and predicted phases of these elements, in the same method. Most of those were relaxed by a learned potential and then loosely by DFT, which in a few left the potential's cell as it was.", "The formation energy is relative to bcc K, α-Ga, graphite and O₂ molecules.", "Our list of phases has no other structure of this formula, so none was compared.", "The gap in r²SCAN is typically 20 to 30% too narrow, by our tests."], "values": {"formation_energy_eV_per_atom": -1.77, "energy_above_hull_meV_per_atom": 0, "cohesive_energy_eV_per_atom": 5.37, "band_gap_eV": 4.62, "gap_is_direct": false, "least_direct_gap_eV": 5.34, "density_g_per_cm3": 3.2, "volume_Å3_per_atom": 11.87, "magnetic_order": "none", "dimensions_of_bonding": 3, "is_polar": false, "nearest_neighbours_Å": {"C–O": 1.28, "Ga–O": 1.97, "K–O": 2.7}, "neighbours": {"K": "6 O at 2.70 Å [KO₆ octahedron, angles 76 to 104°; 6 more O at 3.42 Å]", "Ga": "6 O at 1.97 Å [GaO₆ octahedron]", "C": "3 O at 1.28 Å", "O": "1 C at 1.28 Å, 1 Ga at 1.97 Å (C–O–Ga 129°) and 1 K at 2.70 Å"}, "lowest_mixture_of_other_formulas": [{"formula": "K2C2O5", "space_group": "P2_1", "share_of_atoms": 0.45, "formation_energy_eV_per_atom": -1.768, "structure_is_from": "our own calculations"}, {"formula": "CO2", "space_group": "Pa-3", "share_of_atoms": 0.3, "formation_energy_eV_per_atom": -1.365, "structure_is_from": "the Materials Project"}, {"formula": "Ga2O3", "space_group": "C2/m", "share_of_atoms": 0.25, "formation_energy_eV_per_atom": -2.087, "structure_is_from": "the Materials Project"}], "energy_above_that_mixture_meV_per_atom": -44}, "structure": {"cell": {"a": 4.748, "c": 18.24}, "sites": [["K", "3a", 0, 0, 0], ["Ga", "3b", 0, 0, 0.5], ["C", "6c", 0, 0, 0.2268], ["O", "18f", 0.0419, 0.4238, 0.8958]], "relaxed_in": "r²SCAN", "before_relaxation": {"source": "a guess, made by putting other elements into another crystal's structure, and relaxing or resizing it with learned potentials", "space_group": "R-3", "cell": {"a": 4.75, "c": 18.158}, "sites": [["K", "3a", 0, 0, 0], ["Ga", "3b", 0, 0, 0.5], ["C", "6c", 0, 0, 0.2273], ["O", "18f", 0.0416, 0.4244, 0.8963]]}}, "notes_on_the_results": {"notes": ["Through its 6 O, Ga shares corners with 6 C. Through its 3 O, C shares corners with 3 Ga. That count leaves out K.", "The relaxed crystal is itself among the listed phases, one built by analogy with a form of NaGaC₂O₆.", "No moments survive from a start with parallel spins.", "The band gap is indirect, from the zone-boundary point k = (0.5, 0, 0.5) to the zone-boundary point k = (0, 0, 1.5). The least direct gap lies at a point near k = (0, 0.07, 1.33). Here k is in the reciprocal axes of the conventional cell."]}, "run_times": {"relaxation_and_ground_state": ["The learned potential PET-MAD, first guess at the structure, which DFT may not use (10 atoms): 16 s on 4 vCPUs (Intel Xeon).", "r²SCAN single point, 2 runs (10 atoms): 5 s (81 k-points, spin-polarised) and 11 s (320 k-points) on 4 vCPUs (AMD EPYC).", "r²SCAN relaxation (10 atoms, 81 k-points, 6 steps): 10 s on 4 vCPUs (AMD EPYC).", "r²SCAN single point with band energies, 3 runs (10 atoms, 81 k-points): from 6 s (bands at 7 k-points) to 11 s (bands at 98 k-points) on 4 vCPUs (AMD EPYC), summing to 25 s.", "Together these used 4.5 vCPU-minutes."]}}